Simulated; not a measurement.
{"material": "amorphous SiO₂/largely crystalline HfO₂ with an oxide layer of 50% Tc and 50% Y, at 3.6×10¹⁴ cations/cm²", "family": "thinner and thicker dipole layers between amorphous silica and largely crystalline hafnia", "design": {"dopant": "Tc", "codopant": "Y", "share": 50, "cations": 4}, "added_cations_1e14_per_cm2": {"Tc": 1.81, "Y": 1.81}, "method": "Learned potentials made this structure. NEP89 quenched the two films, and PET-MAD relaxed them, and then, with every mass set to 25 u, melted the middle of the stack at 5000 K, held it at 3200 K for 4.5 ps, cooled it to 1400 K in 9 ps and then to 100 K, and relaxed it. r²SCAN at 500 eV (PAW, Γ point, dipole correction) then relaxed it for up to 12 steps, towards 0.12 eV/Å. Atoms tagged 0 stayed where the potentials put them, and those tagged 2 moved as one body. The undoped stacks' and crystalline oxides' values were calculated beforehand in the DFT code, with the same PAW files. A threshold shift is the vacuum step of a blank, which is the same stack with a layer of HfO₂, less this stack's. In trials with Tc alone, at eight cations a cell, no chain of bonds joined the silica to the hafnia in 8 of 11 cells. The shift of such a cell is that of two separate faces with the oxide between them, and not of a bonded gate stack. The blank's layer has as many cations as this one. What HSE06 adds to the blank is taken from a blank with eight. No cell was tested for whether bonds still join the silica to the hafnia.", "check_against_measurements": "At this dose the method failed its check. With La, Al and Y, mean shifts from the blank were 0.165 V off, where predicting no shift gives 0.166, though the three came out in the measured order. From the stack with no layer, which wasn't the check's zero, they were 0.05 V off. The measured values were interpolated or scaled from other doses, and the other elements and quantities are unchecked at this one. No measured shift was compared for Tc. Measured with Y alone, in other stacks: −0.14 V for 0.1 nm of its oxide, and −0.22 V for 0.7 nm (Zheng et al., IEEE Transactions on Electron Devices, 2022).", "limits": "There is no silicon channel, gate metal or fixed charge, and the layer was put at the interface by hand. The potentials have no explicit long-range electrostatics. PET-MAD's energies favour large dipoles more than r²SCAN's do, so it probably exaggerates differences between layers. The slab's free faces can set its gap. The melt's height is fixed by an assumed volume for each oxide, which the added thickness mostly repeats.", "note": "This is one small glass. Its step scatters from glass to glass by 0.6 to 1.2 V, depending on the layer, so only the mean of many is a prediction. A state's shares are as the DFT code divides it among the atoms, and another division would give other shares.", "zero_of_the_shifts": "The blank only adds HfO₂ to HfO₂, which should shift nothing, yet its vacuum step lies 0.21 ± 0.05 V from that of the stack with no layer, for an unknown cause. So the zero of these shifts is unsure by about that much, and those from the blank were mostly more negative than the measured ones.", "threshold_shift_of_all_cells_V": {"mean": -0.266, "standard_error": 0.083, "cells": 114, "mean_from_the_stack_with_no_layer": -0.044}, "r2SCAN": {"vacuum_step_hafnia_less_silica_eV": -1.141, "slab_gap_eV": 1.543, "highest_filled_state_shares": {"O": 0.96, "Si": 0.03, "Hf": 0.01, "Y": 0.0, "Tc": 0.0}, "lowest_empty_state_shares": {"O": 0.5, "Si": 0.0, "Hf": 0.02, "Y": 0.01, "Tc": 0.47}, "threshold_shift_V": -0.129, "largest_force_left_eV_per_angstrom": 0.083, "dopants": {"Tc": {"effective_coordination_number": 3.96, "oxygen_bond_angstrom": 1.719, "share_of_its_oxygens_on_Si": 0.12, "share_of_its_oxygens_on_Hf": 0.38}, "Y": {"effective_coordination_number": 6.01, "oxygen_bond_angstrom": 2.278, "share_of_its_oxygens_on_Si": 0.45, "share_of_its_oxygens_on_Hf": 0.55}}, "Si_O_Si_bridges": 43, "oxygens_on_one_Si": 10, "O_O_bonds": 0}, "structure_from_the_learned_potentials": {"cell_angstrom": [10.5, 10.5, 29.0], "elements": "O O Si Si O O O O O Si O O O Si Si Si O O Si O Si O O Si O Si O Si O O O O O O O Si Si O Si O Si Si Si O O O Si Si O Si O O O O Si O O Si O O O O O O Si O O O O O Si O Hf O O O O Hf Hf Hf O O O O O Hf O Hf O Hf O O O O Hf Hf O O Hf O O O Hf Hf Hf O O O O Hf O O Hf O O Hf Hf O O O O O O O O Hf O Hf O O O O Hf O O O Hf Hf O Hf O O Hf O Y O O Tc O O O O Tc O O Y O O", "tags": "01011100010100111110101100111011011000000010000101000001101110110101001122121222111121212111222212121112122211222112112212211112111212212221121211111111111111", "positions_angstrom": [[4.548, 9.423, 6.414], [9.806, 3.5, 9.481], [1.286, 8.733, 9.023], [0.592, 2.582, 9.871], [4.057, 2.078, 13.736], [3.773, 0.147, 10.078], [8.358, 1.677, 8.584], [8.595, 7.397, 7.877], [8.01, 4.345, 7.689], [3.909, 6.451, 10.309], [7.079, 8.586, 5.924], [0.386, 1.641, 11.154], [4.397, 6.359, 8.801], [4.321, 5.8, 7.304], [5.298, 5.686, 12.547], [3.327, 9.385, 10.948], [8.928, 8.685, 10.178], [8.929, 6.098, 10.403], [9.309, 5.98, 12.035], [0.946, 1.65, 8.566], [9.338, 7.32, 9.368], [2.76, 8.645, 8.335], [5.999, 1.399, 9.834], [3.974, 3.206, 12.592], [8.089, 6.135, 5.698], [7.242, 4.876, 6.344], [5.352, 9.206, 14.713], [4.385, 1.61, 9.854], [4.244, 8.015, 10.716], [6.336, 0.711, 5.442], [6.534, 6.654, 12.197], [2.384, 6.145, 10.74], [6.229, 2.314, 7.481], [3.857, 9.598, 12.47], [2.635, 4.137, 12.593], [0.662, 1.818, 6.955], [0.393, 9.435, 6.348], [3.767, 2.085, 8.416], [6.037, 2.273, 5.884], [2.039, 2.406, 6.379], [8.977, 3.139, 8.153], [6.831, 1.205, 8.482], [0.201, 0.811, 12.523], [0.237, 0.528, 6.049], [6.647, 10.227, 7.861], [4.456, 2.57, 5.743], [3.451, 2.866, 6.998], [8.759, 8.877, 11.804], [1.895, 8.942, 5.906], [1.713, 4.826, 11.423], [9.952, 2.892, 6.87], [6.951, 3.549, 5.372], [3.434, 4.455, 7.28], [9.718, 8.455, 5.755], [8.378, 7.651, 6.29], [4.124, 2.56, 11.12], [1.687, 3.704, 10.235], [3.227, 8.516, 6.761], [9.691, 10.107, 12.27], [0.266, 5.219, 12.027], [1.49, 0.477, 13.354], [3.613, 6.975, 6.434], [9.288, 6.1, 15.495], [4.746, 5.302, 11.057], [6.135, 9.835, 6.363], [9.386, 7.537, 12.511], [0.512, 7.299, 9.199], [8.434, 5.184, 13.208], [0.296, 9.447, 7.961], [5.799, 5.492, 6.738], [7.938, 5.577, 14.757], [1.742, 9.209, 10.535], [1.479, 0.196, 22.098], [5.314, 8.95, 21.619], [6.052, 5.349, 18.127], [0.11, 0.199, 23.571], [6.442, 7.778, 19.88], [9.316, 1.945, 23.198], [1.478, 7.196, 22.097], [9.316, 8.944, 23.201], [7.243, 4.367, 15.674], [9.351, 10.31, 19.244], [1.361, 0.165, 20.022], [6.848, 6.808, 14.84], [5.359, 7.198, 23.577], [5.568, 8.343, 12.871], [8.171, 0.195, 23.627], [5.668, 1.93, 19.422], [2.591, 1.946, 21.815], [9.62, 7.02, 17.174], [2.986, 8.847, 18.768], [7.898, 8.135, 17.069], [0.111, 7.198, 23.572], [8.17, 3.696, 23.625], [4.063, 8.944, 23.202], [6.727, 7.196, 22.103], [1.027, 6.07, 17.601], [0.063, 5.451, 21.614], [2.807, 0.363, 17.624], [7.839, 1.946, 21.815], [3.864, 1.295, 16.274], [2.664, 9.345, 16.21], [7.739, 3.795, 17.97], [1.478, 3.696, 22.098], [2.458, 7.611, 17.312], [8.17, 7.195, 23.628], [5.359, 0.197, 23.576], [7.84, 5.447, 21.814], [1.248, 7.146, 20.032], [4.845, 9.172, 19.592], [7.841, 8.945, 21.815], [5.359, 3.697, 23.577], [4.063, 5.445, 23.203], [4.211, 3.576, 19.169], [3.36, 6.131, 18.879], [4.064, 1.944, 23.204], [5.93, 8.007, 16.167], [1.011, 3.641, 19.854], [0.064, 8.95, 21.615], [5.313, 5.45, 21.62], [4.106, 0.618, 19.198], [0.11, 3.697, 23.57], [2.918, 3.696, 23.625], [3.937, 4.324, 16.586], [4.288, 7.006, 16.671], [0.104, 1.732, 19.382], [9.166, 2.68, 16.159], [6.728, 0.195, 22.104], [5.245, 4.158, 13.207], [9.214, 0.013, 15.608], [5.8, 9.249, 17.846], [2.919, 0.195, 23.626], [0.382, 8.964, 19.488], [0.063, 1.95, 21.613], [2.592, 8.946, 21.811], [6.55, 0.108, 19.942], [9.315, 5.445, 23.2], [6.727, 3.696, 22.103], [5.312, 1.951, 21.619], [0.299, 5.44, 19.453], [0.514, 8.53, 17.476], [2.918, 7.195, 23.625], [7.751, 8.985, 18.937], [2.591, 5.446, 21.813], [5.349, 2.844, 15.444], [6.821, 3.526, 19.868], [6.244, 2.419, 17.535], [4.37, 4.963, 18.131], [9.762, 1.865, 13.503], [7.122, 1.536, 14.679], [9.269, 7.65, 19.265], [4.35, 6.737, 13.328], [8.82, 1.514, 14.986], [7.249, 9.219, 12.24], [8.975, 2.538, 18.723], [3.314, 0.063, 14.402], [9.116, 5.299, 18.299], [1.188, 1.429, 17.755]]}, "structure_after_r2SCAN": {"cell_angstrom": [10.5, 10.5, 29.0], "elements": "O O Si Si O O O O O Si O O O Si Si Si O O Si O Si O O Si O Si O Si O O O O O O O Si Si O Si O Si Si Si O O O Si Si O Si O O O O Si O O Si O O O O O O Si O O O O O Si O Hf O O O O Hf Hf Hf O O O O O Hf O Hf O Hf O O O O Hf Hf O O Hf O O O Hf Hf Hf O O O O Hf O O Hf O O Hf Hf O O O O O O O O Hf O Hf O O O O Hf O O O Hf Hf O Hf O O Hf O Y O O Tc O O O O Tc O O Y O O", "tags": "01011100010100111110101100111011011000000010000101000001101110110101001122121222111121212111222212121112122211222112112212211112111212212221121211111111111111", "positions_angstrom": [[4.548, 9.423, 6.414], [9.807, 3.507, 9.479], [1.286, 8.733, 9.023], [0.639, 2.644, 9.83], [4.143, 2.286, 13.67], [3.711, 0.249, 10.157], [8.358, 1.677, 8.584], [8.595, 7.397, 7.877], [8.01, 4.345, 7.689], [3.902, 6.551, 10.284], [7.079, 8.586, 5.924], [0.554, 1.693, 11.106], [4.397, 6.359, 8.801], [4.321, 5.8, 7.304], [5.352, 5.841, 12.49], [3.327, 9.434, 10.978], [8.97, 8.77, 10.112], [8.92, 6.174, 10.4], [9.36, 6.117, 12.006], [0.946, 1.65, 8.566], [9.345, 7.367, 9.349], [2.76, 8.645, 8.335], [5.997, 1.39, 9.833], [4.038, 3.379, 12.507], [8.089, 6.135, 5.698], [7.242, 4.876, 6.344], [5.444, 9.599, 14.663], [4.393, 1.659, 9.856], [4.244, 8.106, 10.64], [6.336, 0.711, 5.442], [6.605, 6.762, 12.133], [2.383, 6.252, 10.721], [6.229, 2.314, 7.481], [3.898, 9.622, 12.491], [2.665, 4.253, 12.529], [0.662, 1.818, 6.955], [0.393, 9.435, 6.348], [3.767, 2.085, 8.416], [6.037, 2.273, 5.884], [2.039, 2.406, 6.379], [8.977, 3.139, 8.153], [6.831, 1.205, 8.482], [0.279, 0.911, 12.473], [0.237, 0.528, 6.049], [6.647, 10.227, 7.861], [4.456, 2.57, 5.743], [3.451, 2.866, 6.998], [8.826, 9.006, 11.728], [1.895, 8.942, 5.906], [1.72, 4.918, 11.365], [9.952, 2.892, 6.87], [6.951, 3.549, 5.372], [3.434, 4.455, 7.28], [9.718, 8.455, 5.755], [8.378, 7.651, 6.29], [4.192, 2.709, 11.053], [1.698, 3.814, 10.162], [3.227, 8.516, 6.761], [9.737, 10.241, 12.21], [0.285, 5.303, 11.995], [1.532, 0.582, 13.353], [3.613, 6.975, 6.434], [9.354, 6.713, 15.36], [4.742, 5.419, 11.05], [6.135, 9.835, 6.363], [9.484, 7.684, 12.432], [0.512, 7.299, 9.199], [8.5, 5.431, 13.247], [0.296, 9.447, 7.961], [5.799, 5.492, 6.738], [8.014, 6.092, 14.692], [1.744, 9.223, 10.536], [1.637, 0.868, 21.929], [5.472, 9.622, 21.45], [6.174, 6.007, 18.042], [0.268, 0.872, 23.402], [6.599, 8.431, 19.728], [9.474, 2.618, 23.029], [1.636, 7.868, 21.928], [9.474, 9.617, 23.032], [7.331, 4.97, 15.701], [9.487, 10.986, 19.072], [1.52, 0.825, 19.823], [6.923, 7.361, 14.665], [5.517, 7.871, 23.408], [5.715, 8.46, 12.953], [8.328, 0.868, 23.458], [5.799, 2.558, 19.272], [2.748, 2.618, 21.646], [9.741, 7.64, 17.021], [3.144, 9.446, 18.692], [8.024, 8.735, 16.926], [0.269, 7.871, 23.403], [8.328, 4.369, 23.456], [4.221, 9.617, 23.033], [6.885, 7.868, 21.934], [1.112, 6.655, 17.449], [0.221, 6.124, 21.445], [2.895, 0.919, 17.546], [7.996, 2.619, 21.646], [4.01, 1.752, 16.204], [2.804, 9.841, 16.172], [7.842, 4.453, 17.82], [1.636, 4.368, 21.928], [2.569, 8.153, 17.292], [8.328, 7.868, 23.459], [5.517, 0.87, 23.407], [7.997, 6.119, 21.645], [1.387, 7.797, 19.841], [4.988, 9.823, 19.456], [7.999, 9.618, 21.646], [5.517, 4.37, 23.408], [4.22, 6.118, 23.034], [4.378, 4.187, 19.009], [3.425, 6.655, 18.756], [4.221, 2.617, 23.035], [6.063, 8.534, 16.16], [1.145, 4.304, 19.694], [0.222, 9.623, 21.446], [5.47, 6.123, 21.451], [4.243, 1.246, 19.07], [0.268, 4.37, 23.401], [3.076, 4.369, 23.456], [4.117, 4.891, 16.425], [4.426, 7.514, 16.663], [0.256, 2.409, 19.181], [9.437, 3.368, 15.796], [6.886, 0.867, 21.935], [5.309, 4.321, 13.151], [9.326, 0.642, 15.73], [5.937, 9.886, 17.704], [3.076, 0.868, 23.457], [0.491, 9.626, 19.342], [0.221, 2.623, 21.444], [2.75, 9.619, 21.642], [6.711, 0.759, 19.781], [9.473, 6.118, 23.03], [6.885, 4.369, 21.934], [5.47, 2.624, 21.45], [0.398, 6.085, 19.303], [0.654, 9.139, 17.351], [3.075, 7.868, 23.456], [7.893, 9.646, 18.784], [2.749, 6.119, 21.644], [5.405, 3.239, 15.361], [6.983, 4.159, 19.704], [6.396, 2.99, 17.407], [4.507, 5.571, 17.964], [9.853, 2.069, 13.33], [7.266, 2.104, 14.612], [9.393, 8.311, 19.121], [4.439, 6.88, 13.317], [8.972, 2.04, 14.882], [7.317, 9.341, 12.165], [9.165, 3.201, 18.421], [3.435, 0.33, 14.324], [9.198, 5.968, 18.167], [1.347, 2.107, 17.57]]}, "run_times": ["melt and quench of 2 cells with the learned potential PET-MAD, 64 runs (158 atoms): 2,080 to 5,128 s each on 4 vCPUs (AMD EPYC, Intel Xeon).", "r²SCAN relaxation, 128 runs (158 atoms): 125 to 677 s each on 16 vCPUs (AMD EPYC, Intel Xeon).", "HSE06 single point, 3 runs (158 atoms): 720 to 1,061 s each on 16 vCPUs (AMD EPYC)."]}